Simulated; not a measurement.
{"series": "Single impacts of Ar at 50 eV on Si(100)-(2×1), with one Br on each dimer atom, at 55° from the normal", "what_changes": "the aim, and with it the azimuth", "about": "These values are gathered from the members' own records, and the series may have further members that aren't given here. A pair of members is compared in the methods that have both. The methods disagree on it if two put it in opposite orders, each by more than any stated margin, and it's otherwise too close to tell if one is within that margin. Signs are counted likewise. A percentage is null where the mean size is within the margin. Agreement between methods doesn't show that they're right.", "quantities": [{"quantity": "the share of its energy that the projectile takes away, in %", "methods_and_checks": ["Each value is from one trajectory of a neutral atom into a slab at rest, by Born–Oppenheimer dynamics in VASP in the functional that is named. It hasn't been checked against measurements. The periodic cells are small, which can change what leaves and the damage. Such cells were tested against much larger ones with Ar, on a learned potential. Where either cell lost an atom off its top, both lost as many in about 70%. The counts of broken bonds differed by 28% of their mean. Bonds are judged by distance."], "members": [{"member": "point 1 of an evenly scattered sequence", "note": "In r²SCAN: The Ar is reflected, and keeps 0.93 eV (1.9% of its energy). Knocked off the top: Br and Br. Once relaxed, atoms of the slab that have moved by over 1 Å: 1 Br (it began 2.1 Å above the host's top), of which 1 took a like atom's place. The furthest move is 3.60 Å. Bonds between its remaining atoms that are broken: 1 Si–Br. New ones: 1 Si–Br (2.23 Å). Its own record lists a doubt.", "r²SCAN": 1.9}, {"member": "point 2 of an evenly scattered sequence", "note": "In r²SCAN: The Ar is reflected, and keeps 13.93 eV (27.9% of its energy). Nothing else leaves within 698 fs. No bond is left broken or new.", "r²SCAN": 27.9}]}, {"quantity": "the projectile's greatest depth beneath the host's highest atom, in Å", "methods_and_checks": ["Each value is from one trajectory of a neutral atom into a slab at rest, by Born–Oppenheimer dynamics in VASP in the functional that is named. It hasn't been checked against measurements."], "members": [{"member": "point 1 of an evenly scattered sequence", "note": "Its own record lists a doubt.", "r²SCAN": -1.09}, {"member": "point 2 of an evenly scattered sequence", "r²SCAN": 1.29}]}, {"quantity": "the greatest kinetic energy of any of the slab's atoms, in eV", "methods_and_checks": ["Each value is from one trajectory of a neutral atom into a slab at rest, by Born–Oppenheimer dynamics in VASP in the functional that is named. It hasn't been checked against measurements."], "members": [{"member": "point 1 of an evenly scattered sequence", "note": "Its own record lists a doubt.", "r²SCAN": 13.91}, {"member": "point 2 of an evenly scattered sequence", "r²SCAN": 12.08}]}, {"quantity": "the potential energy at the step with the greatest force on the projectile, in eV", "methods_and_checks": ["Single points in VASP on structures from one r²SCAN trajectory for each member, counted from the slab at rest and the projectile far away. All the methods share those structures, and what an impact leaves is partly chance, so their agreement doesn't make a jump between members a trend. No such energy has been checked against a measurement."], "members": [{"member": "point 1 of an evenly scattered sequence", "note": "Its own record lists a doubt.", "r²SCAN": 19.03, "r²SCAN+rVV10": 18.85, "PBEsol": 17.74, "RPBE": 19.24}, {"member": "point 2 of an evenly scattered sequence", "r²SCAN": 22.37, "r²SCAN+rVV10": 22.12, "PBEsol": 20.68, "RPBE": 23.03, "HSE06": 22.48}], "agreement": {"margin": 0.2, "all methods": {"on_each_member's_sign": {"agree": 2, "disagree": 0}, "on_each_pair's_order": {"agree": 1, "disagree": 0}}, "r²SCAN+rVV10 against r²SCAN": {"on_each_member's_sign": {"agree": 2, "disagree": 0}, "on_each_pair's_order": {"agree": 1, "disagree": 0}, "mean_difference": -0.215, "mean_absolute_difference_as_percent_of_the_mean_size": 1.0, "mean_absolute_difference_in_changes_between_members_as_percent_of_their_mean_size": 2.1}, "PBEsol against r²SCAN": {"on_each_member's_sign": {"agree": 2, "disagree": 0}, "on_each_pair's_order": {"agree": 1, "disagree": 0}, "mean_difference": -1.49, "mean_absolute_difference_as_percent_of_the_mean_size": 7.2, "mean_absolute_difference_in_changes_between_members_as_percent_of_their_mean_size": 12.0}, "RPBE against r²SCAN": {"on_each_member's_sign": {"agree": 2, "disagree": 0}, "on_each_pair's_order": {"agree": 1, "disagree": 0}, "mean_difference": 0.435, "mean_absolute_difference_as_percent_of_the_mean_size": 2.1, "mean_absolute_difference_in_changes_between_members_as_percent_of_their_mean_size": 13.5}}}]}